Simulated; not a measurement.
{"formula": "KI", "space_group": "Fm-3m", "property": "sound speeds, the Debye temperature, and rough estimates of the thermal conductivity", "method": {"name": "Christoffel's equation for sound, starting from the crystal as relaxed in LAK", "program": "VASP 6.6.1", "run_in": "LAK", "by_quantity": ["Debye temperature, longitudinal speed of sound, transverse speed of sound: LAK, from the elastic constants"], "in_general": "The elastic constants, from strained cells in the ground state's own method, give the speeds and the Debye temperature. Cahill's model gives the conductivity of a glass, and Slack's formula a rough one for the crystal, with no scattering calculated and the anharmonicity guessed from Poisson's ratio. In our test on 51 measured crystals, with r²SCAN's elastic constants, Slack's was typically off by a factor of 2.6, either way. The ground state's own program gives the stresses. Our own scripts fit the elastic constants to them, and apply the published formulas."}, "structure": {"cell": {"a": 7.049}, "sites": [["K", "4a", 0, 0, 0], ["I", "4b", 0.5, 0.5, 0.5]], "relaxed_in": "LAK", "starting_structure": "a measured one from the Crystallography Open Database"}, "values": {"longitudinal_sound_speed_of_a_polycrystal_in_km/s": 2.8, "shear_sound_speed_of_a_polycrystal_in_km/s": 1.53, "Debye_mean_of_the_sound_speeds_in_km/s": 1.62, "highest_sound_speed_in_any_direction_in_km/s": 3.4, "lowest_sound_speed_in_any_direction_in_km/s": 1.13, "acoustic_impedance_of_a_polycrystal_in_MRayl": 8.8, "Debye_temperature_from_the_elastic_constants_in_K": 136, "least_lattice_thermal_conductivity_at_300_K_by_Cahill's_model_in_W/(m_K)": 0.26, "lattice_thermal_conductivity_at_300_K_by_Slack's_formula_in_W/(m_K)": 1.7}, "notes_on_the_results": {"notes": ["Sound, from the elastic constants by VASP's LAK: in a polycrystal 2.80 km/s lengthwise and 1.53 in shear, from a bulk modulus of 14.9 GPa, a shear modulus of 7.3 GPa and a density of 3.15 g/cm³. Its acoustic impedance is 8.8 MRayl.", "The three waves' speeds in km/s are 3.40, 1.13 and 1.13 along a. Over all directions they range from 1.13 to 3.40.", "Debye temperature: 136 K, from a mean speed of 1.62 km/s, which is over the single crystal's directions and weights the slowest waves most.", "Cahill's model gives 0.26 W/(m K) at 300 K for the conductivity that its lattice would have as a glass, which is roughly the least that it could have.", "Slack's formula gives 1.7 W/(m K) at 300 K, for 2 atoms in the primitive cell and a Grüneisen parameter of 1.71, which is only guessed from Poisson's ratio, 0.29. No scattering of phonons was calculated."]}, "run_times": {"this_calculation": ["The learned potential PET-OMat, finite-difference Hessian to precondition DFT's relaxation, 2 runs (2 atoms): 1 s each on 4 vCPUs (AMD EPYC).", "VASP, LAK relaxation in a fixed cell for the elastic constants, 2 runs (2 atoms, 6×6×6 k-mesh, 1 step): 39 s each on 4 vCPUs (AMD EPYC).", "Together these used 5.3 vCPU-minutes."]}}